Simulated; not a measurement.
{"formula": "Y2ZnIn", "space_group": "Fm-3m", "property": "optical response and colour of a metal", "method": {"name": "r²SCAN", "program": "dft", "known_error": "In our tests on 21 metals, its reflectance near 633 nm missed the measured one by 4 percentage points in the median, but by 19 to 28 in copper, TiN and AuAl₂, and in an earlier test by 38 in VN."}, "notes": ["The spectrum is that of independent particles, without local fields or spin–orbit coupling. The free electrons' damping isn't calculated, but taken as 0.1 eV. The transitions between bands are smeared by 0.1 eV, and their lifetimes, which would smooth peaks and dips, are left out.", "A reflectance is a flat surface's at normal incidence, and the colour is that of its mirror reflection in daylight. They and ε are means over polarisations. The film is free-standing and has that mean ε, and the sunlight is AM1.5G. The sphere is far smaller than the wavelength, and a value for a range is a mean over photon energy.", "The lowest plasmon is taken as the first energy at which ε₁ rises through zero with an ε₂ under 2, or under 5 if that zero is sharp. The strongest peak of energy loss can lie far higher. Over 8 eV ε₁ often grazes zero, so the plasmon can be many eV wide, and another zero could have counted. Its energy hasn't been tested against measurement."], "values": {"unscreened_plasma_energy_of_free_electrons_eV": 3.42, "lowest_plasmon_eV": 12.56, "interband_onset_eV": null, "reflectance_percent": {"450 nm": 56, "550 nm": 54, "633 nm": 55, "650 nm": 55}, "permittivity_at_633_nm": {"ε1": 1.3, "ε2": 23}, "interband_ε2": {"0.5 eV": 19, "0.75 eV": 12, "1 eV": 20, "1.25 eV": 31, "1.5 eV": 30, "2 eV": 22, "3 eV": 15, "5 eV": 5.1}, "colour_CIELAB": {"L*": 79, "a*": 1, "b*": -1, "C*": 1}, "sunlight_absorbed_by_an_opaque_piece_percent": 45, "daylight_through_a_10_nm_film_percent": 21, "absorption_of_a_small_sphere_in_water_um2_per_um3": {"400 to 700 nm": 14, "700 to 1350 nm": 4.0}, "mean_interband_ε2_from_800_to_2500_nm": 23}, "structure": {"cell": {"a": 7.341}, "sites": [["Y", "8c", 0.25, 0.25, 0.25], ["Zn", "4a", 0, 0, 0], ["In", "4b", 0.5, 0.5, 0.5]], "relaxed_in": "r²SCAN", "starting_structure": "a calculated one from the Materials Project"}, "ground_state": {"method": "r²SCAN", "program": "dft", "energy_above_hull_meV_per_atom": 38, "magnetic_order": "none"}, "notes_on_the_results": {"notes": ["The mean ε₁ first rises through zero at 0.71 eV, but with an ε₂ of 17 that is too damped to count as a plasmon. The lowest zero that is sharp, or has little loss, is the plasmon at 12.56 eV.", "Up to 8 eV, the mean ε₂ of the transitions between bands has local peaks of 25 at 0.6 eV, 33 at 1.4 eV and 7.6 at 5.9 eV. It is already over 1 at 0.3 eV, the lowest energy that is looked at, so no onset is given. A clear window, in which it stays under 1 just above the plasmon, is looked for only where the plasmon lies under 5 eV.", "Between 0.5 and 5 eV, a small sphere of it in water absorbs with its most prominent peak at 4.37 eV, where its cross-section for each volume is 90 μm² per μm³ and ε is −2.9 + 5.2i. The sphere's plasmon needs ε₁ near −3.5 and a small ε₂.", "The remaining notes are on the crystal's structure and ground state.", "Another structure of this formula, one from OQMD in space group P4/mmm, lies 13 meV per atom below the crystal."]}, "run_times": {"this_property": ["r²SCAN single point with independent-particle optics (4 atoms, 9×9×9 k-mesh, 64 bands, k·p interpolation between the k-points): 27 s on 4 vCPUs (AMD EPYC)."]}}